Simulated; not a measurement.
{"material": "amorphous SiO₂/largely crystalline HfO₂ with an oxide layer of 75% Sr and 25% Sn", "family": "dipole layers between amorphous silica and largely crystalline hafnia", "design": {"dopant": "Sr", "codopant": "Sn", "share": 25}, "added_cations_1e14_per_cm2": {"Sn": 1.81, "Sr": 5.44}, "method": "Learned potentials made this structure. NEP89 quenched the two films, and PET-MAD relaxed them, and then, with every mass set to 25 u, melted the middle of the stack at 5000 K, held it at 3200 K for 4.5 ps, cooled it to 1400 K in 9 ps and then to 100 K, and relaxed it. r²SCAN at 500 eV (PAW, Γ point, dipole correction) then relaxed it for up to 12 steps, towards 0.12 eV/Å. Atoms tagged 0 stayed where the potentials put them, and those tagged 2 moved as one body. The undoped stacks' and crystalline oxides' values were calculated beforehand in the DFT code, with the same PAW files. A threshold shift is the vacuum step of a blank, which is the same stack with a layer of HfO₂, less this stack's.", "check_against_measurements": "This method missed its check: for six elements, differences between mean shifts were 0.32 V off, where 0.25 was allowed and predicting no change gives 0.44. That supports a large change's direction, and not its size. The other quantities are unchecked. No measured shift was compared for Sn. Measured with Sr alone, in other stacks: the most negative of five caps of unknown dose (Kirsch et al., Applied Physics Letters, 2008), whose shifts were 0.25 to 0.6 V in size (Sivasubramani et al., VLSI Symposium 2007).", "limits": "There is no silicon channel, gate metal or fixed charge, and the layer was put at the interface by hand. The potentials have no explicit long-range electrostatics. PET-MAD's energies favour large dipoles more than r²SCAN's do, so it probably exaggerates differences between layers. The slab's free faces can set its gap. The melt's height is fixed by an assumed volume for each oxide, which the added thickness mostly repeats.", "note": "This is one small glass. Its step scatters from glass to glass by 0.6 to 1.2 V, depending on the layer, so only the mean of many is a prediction. A state's shares are as the DFT code divides it among the atoms, and another division would give other shares.", "zero_of_the_shifts": "The blank only adds HfO₂ to HfO₂, which should shift nothing, yet its vacuum step lies 0.26 ± 0.05 V from that of the stack with no layer, for an unknown cause. So the zero of these shifts is unsure by about that much, and those from the blank were mostly more negative than the measured ones.", "threshold_shift_of_all_cells_V": {"mean": -0.89, "standard_error": 0.088, "cells": 121, "mean_from_the_stack_with_no_layer": -0.623}, "r2SCAN": {"vacuum_step_hafnia_less_silica_eV": 0.194, "slab_gap_eV": 3.726, "highest_filled_state_shares": {"Si": 0.01, "O": 0.96, "Hf": 0.02, "Sr": 0.01, "Sn": 0.01}, "lowest_empty_state_shares": {"Si": 0.08, "O": 0.58, "Hf": 0.06, "Sr": 0.04, "Sn": 0.25}, "threshold_shift_V": -0.815, "largest_force_left_eV_per_angstrom": 0.068, "dopants": {"Sn": {"effective_coordination_number": 5.1, "oxygen_bond_angstrom": 2.046, "share_of_its_oxygens_on_Si": 0.2, "share_of_its_oxygens_on_Hf": 0.7}, "Sr": {"effective_coordination_number": 5.95, "oxygen_bond_angstrom": 2.578, "share_of_its_oxygens_on_Si": 0.69, "share_of_its_oxygens_on_Hf": 0.34}}, "Si_O_Si_bridges": 41, "oxygens_on_one_Si": 14, "O_O_bonds": 0}, "structure_from_the_learned_potentials": {"cell_angstrom": [10.5, 10.5, 30.0], "elements": "Si O O Si Si O O O O Si O O O Si O Si O Si O O O O Si O Si Si Si Si O O Si O O O Si Si Si Si O O O O Si O O O Si O O O O O O O O Si O O O O O O O O O Si O Si O Si O Si O O O Hf O O Hf O Hf Hf Hf O O Hf Hf O Hf O O O Hf O Hf O O O O O Hf Hf O O Hf O Hf O O O O O O Hf Hf O O Hf O O O O O Hf O Hf O O O Hf O Hf O O O Hf Hf O O Hf O O O O O O Sr Sr O O Sr O O Sr Sr O Sn Sr O O O Sn", "tags": "011110101110101011011100011100110011010010000101001111111101111000100001212211212121211222211211112122212211112111122122121122222212211212112121111111111111111111", "positions_angstrom": [[6.169, 8.598, 8.847], [0.172, 10.063, 12.399], [9.786, 3.176, 10.048], [9.365, 10.012, 11.451], [8.558, 4.39, 13.81], [3.147, 6.063, 7.088], [1.195, 4.733, 16.567], [7.966, 6.501, 6.344], [7.636, 6.822, 10.797], [6.69, 9.787, 13.239], [7.245, 8.458, 18.63], [3.481, 0.656, 8.507], [7.775, 5.761, 13.938], [1.668, 5.991, 7.778], [7.894, 10.295, 12.175], [1.436, 3.488, 6.479], [3.216, 1.528, 12.308], [1.263, 8.887, 12.965], [7.749, 8.847, 9.038], [1.908, 9.767, 17.1], [5.082, 1.329, 10.504], [5.496, 8.149, 10.27], [9.06, 3.06, 6.824], [9.16, 4.525, 7.469], [2.323, 1.757, 8.695], [10.37, 3.985, 11.396], [4.155, 5.062, 12.24], [1.632, 6.434, 10.87], [2.502, 4.258, 5.466], [5.231, 5.897, 5.688], [8.593, 7.686, 9.808], [8.927, 4.073, 12.215], [0.892, 1.212, 9.217], [1.892, 6.64, 9.258], [6.237, 7.303, 11.47], [7.511, 7.21, 17.476], [6.396, 6.218, 6.832], [3.748, 0.419, 13.42], [6.425, 4.864, 7.769], [9.197, 1.808, 7.858], [7.301, 9.993, 14.662], [5.918, 7.503, 7.687], [6.14, 3.351, 7.192], [2.119, 2.193, 7.143], [5.834, 2.175, 8.261], [2.923, 2.746, 9.847], [3.899, 4.96, 6.115], [6.489, 8.226, 12.785], [10.445, 3.09, 5.884], [4.702, 3.563, 6.443], [2.9, 5.57, 11.384], [3.885, 4.813, 13.776], [0.278, 5.537, 11.003], [0.979, 3.241, 12.202], [5.408, 6.036, 11.944], [3.877, 2.325, 11.086], [4.715, 3.615, 11.59], [9.131, 0.692, 10.341], [7.493, 2.953, 6.309], [8.994, 4.31, 17.09], [9.556, 8.555, 10.76], [1.58, 7.821, 11.726], [0.606, 8.207, 14.247], [9.209, 6.753, 8.676], [0.376, 6.528, 6.857], [5.028, 0.92, 8.926], [5.296, 0.074, 12.939], [9.854, 1.72, 9.34], [5.696, 10.062, 8.426], [9.309, 6.097, 7.227], [1.32, 4.409, 7.838], [10.29, 4.017, 16.196], [7.326, 10.069, 22.717], [7.416, 0.53, 18.886], [2.072, 2.333, 24.482], [5.576, 3.705, 23.007], [8.994, 6.131, 20.56], [2.1, 0.853, 20.716], [3.828, 6.288, 24.11], [3.738, 0.7, 18.786], [2.076, 3.703, 23.009], [5.553, 10.011, 18.975], [9.075, 8.955, 23.01], [5.666, 8.65, 20.818], [5.579, 5.143, 24.533], [7.369, 1.971, 20.413], [0.301, 7.232, 20.413], [7.324, 7.543, 22.525], [0.328, 6.29, 24.11], [0.323, 7.542, 22.525], [9.076, 7.584, 24.483], [2.107, 8.608, 20.879], [2.156, 9.845, 19.217], [5.578, 10.393, 24.532], [2.02, 4.668, 19.088], [2.1, 6.107, 20.565], [0.379, 8.625, 18.973], [9.098, 3.409, 20.872], [2.073, 7.583, 24.485], [7.305, 5.951, 18.574], [2.075, 8.954, 23.011], [7.328, 6.29, 24.109], [3.821, 7.542, 22.526], [9.162, 0.889, 20.581], [0.326, 1.04, 24.107], [0.326, 10.068, 22.719], [0.374, 2.062, 20.455], [5.604, 6.058, 20.481], [5.364, 3.286, 16.936], [9.022, 7.393, 16.986], [0.322, 2.292, 22.523], [0.33, 5.901, 18.836], [0.317, 3.378, 18.939], [9.094, 4.617, 19.115], [7.274, 7.275, 20.436], [9.076, 10.393, 24.533], [3.819, 2.292, 22.524], [5.45, 4.464, 19.044], [0.328, 4.819, 22.72], [2.077, 10.392, 24.534], [2.054, 3.453, 20.86], [5.573, 2.335, 24.478], [10.303, 2.366, 15.898], [3.866, 7.2, 20.34], [2.079, 5.142, 24.534], [3.826, 1.041, 24.108], [9.073, 2.335, 24.479], [3.826, 4.818, 22.72], [5.574, 7.584, 24.481], [9.076, 3.706, 23.007], [6.473, 7.108, 16.298], [7.327, 1.041, 24.106], [3.825, 10.068, 22.72], [0.469, 0.695, 18.879], [5.556, 0.891, 20.511], [5.575, 8.956, 23.009], [3.784, 2.002, 20.457], [7.322, 2.294, 22.522], [5.497, 3.416, 20.83], [9.178, 9.972, 19.059], [9.077, 5.143, 24.533], [8.984, 8.67, 20.782], [7.327, 4.82, 22.717], [2.694, 9.681, 13.293], [9.421, 10.406, 17.021], [3.876, 8.644, 18.93], [7.619, 1.458, 16.264], [2.024, 3.283, 14.333], [3.797, 5.794, 18.696], [5.541, 0.262, 17.065], [7.175, 2.353, 11.887], [3.711, 3.318, 18.942], [2.259, 2.145, 16.739], [0.908, 7.447, 16.702], [8.572, 7.863, 14.68], [3.788, 1.234, 14.794], [4.15, 1.657, 16.864], [5.838, 5.062, 15.252], [9.984, 4.498, 14.623], [7.312, 3.398, 19.012], [7.56, 3.146, 14.183], [0.714, 0.844, 16.847]]}, "structure_after_r2SCAN": {"cell_angstrom": [10.5, 10.5, 30.0], "elements": "Si O O Si Si O O O O Si O O O Si O Si O Si O O O O Si O Si Si Si Si O O Si O O O Si Si Si Si O O O O Si O O O Si O O O O O O O O Si O O O O O O O O O Si O Si O Si O Si O O O Hf O O Hf O Hf Hf Hf O O Hf Hf O Hf O O O Hf O Hf O O O O O Hf Hf O O Hf O Hf O O O O O O Hf Hf O O Hf O O O O O Hf O Hf O O O Hf O Hf O O O Hf Hf O O Hf O O O O O O Sr Sr O O Sr O O Sr Sr O Sn Sr O O O Sn", "tags": "011110101110101011011100011100110011010010000101001111111101111000100001212211212121211222211211112122212211112111122122121122222212211212112121111111111111111111", "positions_angstrom": [[6.169, 8.598, 8.847], [0.075, 10.047, 12.393], [9.776, 3.17, 10.038], [9.277, 9.981, 11.442], [8.594, 4.148, 13.853], [3.147, 6.063, 7.088], [1.076, 3.865, 16.658], [7.966, 6.501, 6.344], [7.557, 6.678, 10.667], [6.598, 9.677, 13.116], [6.973, 7.723, 18.551], [3.481, 0.656, 8.507], [7.922, 5.549, 14.116], [1.668, 5.991, 7.778], [7.786, 10.297, 12.094], [1.436, 3.488, 6.479], [3.149, 1.375, 12.212], [1.112, 8.826, 12.972], [7.749, 8.847, 9.038], [1.621, 8.921, 16.967], [5.083, 1.345, 10.494], [5.486, 8.104, 10.254], [9.06, 3.06, 6.824], [9.16, 4.525, 7.469], [2.323, 1.757, 8.695], [10.402, 3.962, 11.383], [4.069, 5.019, 12.277], [1.596, 6.427, 10.866], [2.502, 4.258, 5.466], [5.231, 5.897, 5.688], [8.544, 7.64, 9.807], [8.995, 3.983, 12.24], [0.892, 1.212, 9.217], [1.892, 6.64, 9.258], [6.208, 7.192, 11.423], [7.234, 6.527, 17.373], [6.396, 6.218, 6.832], [3.692, 0.255, 13.325], [6.425, 4.864, 7.769], [9.197, 1.808, 7.858], [7.098, 9.925, 14.566], [5.918, 7.503, 7.687], [6.14, 3.351, 7.192], [2.119, 2.193, 7.143], [5.834, 2.175, 8.261], [2.936, 2.758, 9.818], [3.899, 4.96, 6.115], [6.618, 8.091, 12.706], [10.445, 3.09, 5.884], [4.702, 3.563, 6.443], [2.875, 5.593, 11.383], [3.748, 4.737, 13.797], [0.252, 5.518, 10.97], [1.082, 3.244, 12.113], [5.36, 5.968, 11.982], [3.831, 2.284, 11.087], [4.632, 3.569, 11.642], [9.129, 0.662, 10.313], [7.493, 2.953, 6.309], [8.769, 3.588, 16.948], [9.451, 8.492, 10.818], [1.486, 7.808, 11.71], [0.387, 8.121, 14.198], [9.209, 6.753, 8.676], [0.376, 6.528, 6.857], [5.028, 0.92, 8.926], [5.13, -0.259, 12.719], [9.854, 1.72, 9.34], [5.696, 10.062, 8.426], [9.309, 6.097, 7.227], [1.32, 4.409, 7.838], [10.137, 3.229, 16.187], [7.034, 9.228, 22.555], [7.162, -0.242, 18.722], [1.78, 1.492, 24.321], [5.284, 2.864, 22.846], [8.664, 5.327, 20.398], [1.79, 0.033, 20.565], [3.536, 5.447, 23.948], [3.415, -0.099, 18.629], [1.784, 2.862, 22.848], [5.251, 9.276, 18.772], [8.783, 8.114, 22.848], [5.359, 7.846, 20.683], [5.287, 4.302, 24.372], [7.096, 1.158, 20.255], [0.003, 6.436, 20.266], [7.033, 6.702, 22.364], [0.036, 5.449, 23.948], [0.031, 6.701, 22.364], [8.784, 6.743, 24.321], [1.824, 7.791, 20.714], [1.874, 9.046, 19.058], [5.286, 9.552, 24.371], [1.713, 3.879, 18.909], [1.796, 5.309, 20.4], [0.101, 7.828, 18.827], [8.793, 2.583, 20.715], [1.781, 6.742, 24.323], [6.96, 5.184, 18.339], [1.783, 8.113, 22.85], [7.036, 5.448, 23.948], [3.529, 6.701, 22.365], [8.893, 0.06, 20.421], [0.034, 0.199, 23.946], [0.034, 9.226, 22.558], [0.085, 1.235, 20.286], [5.323, 5.265, 20.316], [5.145, 2.813, 16.824], [8.764, 6.692, 16.957], [0.03, 1.45, 22.362], [0.02, 5.111, 18.697], [-0.008, 2.582, 18.794], [8.796, 3.832, 18.993], [6.954, 6.495, 20.305], [8.784, 9.552, 24.372], [3.528, 1.45, 22.362], [5.174, 3.7, 18.856], [0.036, 3.978, 22.559], [1.785, 9.551, 24.372], [1.802, 2.627, 20.659], [5.281, 1.493, 24.317], [10.014, 1.617, 15.844], [3.57, 6.406, 20.192], [1.787, 4.3, 24.373], [3.534, 0.199, 23.946], [8.781, 1.493, 24.317], [3.534, 3.977, 22.558], [5.282, 6.743, 24.32], [8.784, 2.864, 22.846], [6.209, 6.694, 16.192], [7.035, 0.2, 23.944], [3.533, 9.226, 22.558], [0.18, -0.086, 18.664], [5.264, 0.09, 20.326], [5.284, 8.114, 22.847], [3.475, 1.197, 20.285], [7.03, 1.453, 22.361], [5.165, 2.611, 20.624], [8.893, 9.153, 18.895], [8.785, 4.302, 24.372], [8.713, 7.864, 20.627], [7.035, 3.979, 22.556], [2.528, 9.618, 13.337], [9.13, 9.574, 16.798], [3.612, 7.852, 18.773], [7.399, 1.09, 16.349], [2.009, 2.958, 14.293], [3.498, 4.978, 18.568], [5.286, -0.232, 16.979], [7.204, 2.333, 11.766], [3.415, 2.438, 18.636], [1.998, 1.233, 16.351], [0.618, 6.69, 16.593], [8.339, 7.82, 14.858], [3.947, 1.124, 14.636], [3.901, 1.161, 16.805], [5.802, 4.602, 15.17], [10.016, 3.918, 14.661], [7.047, 2.587, 18.832], [7.492, 2.95, 14.043], [0.443, -0.016, 16.616]]}, "run_times": ["melt and quench of 2 cells with the learned potential PET-MAD, 64 runs (162 atoms): 2,131 to 4,715 s each on 4 vCPUs (AMD EPYC, Intel Xeon).", "r²SCAN relaxation, 127 runs (162 atoms): 116 to 2,075 s each on 16 vCPUs (AMD EPYC, Intel Xeon).", "HSE06 single point, 3 runs (162 atoms): 518 to 958 s each on 16 vCPUs (AMD EPYC)."]}